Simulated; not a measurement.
{"series": "The ions of Hf(vinyl)X3, in the gas", "what_changes": "the ligand X", "about": "These values are gathered from the members' own records, and the series may have further members that aren't given here. A pair of members is compared in the methods that have both. The methods disagree on it if two put it in opposite orders, each by more than any stated margin, and it's otherwise too close to tell if one is within that margin. Signs are counted likewise. A percentage is null where the mean size is within the margin. Agreement between methods doesn't show that they're right.", "quantities": [{"quantity": "the vertical ionisation energy, in eV", "methods_and_checks": ["Single points in PySCF, in a triple-zeta basis with diffuse functions (quadruple zeta for CCSD(T)), on ωB97X-D3(BJ) structures, with a shared spin–orbit shift and, unless the value is vertical, zero-point energy. A member may never have been made. The check that follows covers only the members that are marked as within it. On 24 measured vertical ionisation energies of transition metals' compounds (d⁰ and d¹⁰ halides and oxides, metallocenes and two carbonyls), ωB97M-V is off by a mean of 0.22 eV (2.3%), which passes the limit of 5% that was set beforehand, as do its trends."], "members": [{"member": "Hf(vinyl)Cl3 (X = Cl)", "ωB97M-V": 10.5, "PBE0-D3(BJ)": 10.35, "r²SCAN-D4": 10.17, "B2GP-PLYP-D3(BJ)": 10.54, "CCSD(T)": 10.71}, {"member": "Hf(vinyl)(NMe2)3 (X = NMe2, dimethylamido)", "ωB97M-V": 7.92, "PBE0-D3(BJ)": 7.46, "r²SCAN-D4": 7.1, "B2GP-PLYP-D3(BJ)": 7.89}, {"member": "Hf(vinyl)(OMe)3 (X = OMe, methoxo)", "ωB97M-V": 9.31, "PBE0-D3(BJ)": 8.98, "r²SCAN-D4": 8.6, "B2GP-PLYP-D3(BJ)": 9.2}], "agreement": {"margin": 0.05, "all methods": {"on_each_member's_sign": {"agree": 3, "disagree": 0}, "on_each_pair's_order": {"agree": 3, "disagree": 0}}, "PBE0-D3(BJ) against ωB97M-V": {"on_each_member's_sign": {"agree": 3, "disagree": 0}, "on_each_pair's_order": {"agree": 3, "disagree": 0}, "mean_difference": -0.313, "mean_absolute_difference_as_percent_of_the_mean_size": 3.4, "mean_absolute_difference_in_changes_between_members_as_percent_of_their_mean_size": 12.0}, "r²SCAN-D4 against ωB97M-V": {"on_each_member's_sign": {"agree": 3, "disagree": 0}, "on_each_pair's_order": {"agree": 3, "disagree": 0}, "mean_difference": -0.62, "mean_absolute_difference_as_percent_of_the_mean_size": 6.7, "mean_absolute_difference_in_changes_between_members_as_percent_of_their_mean_size": 19.0}, "B2GP-PLYP-D3(BJ) against ωB97M-V": {"on_each_member's_sign": {"agree": 3, "disagree": 0}, "on_each_pair's_order": {"agree": 3, "disagree": 0}, "mean_difference": -0.0333, "mean_absolute_difference_as_percent_of_the_mean_size": 0.6, "mean_absolute_difference_in_changes_between_members_as_percent_of_their_mean_size": 5.8}}}, {"quantity": "the adiabatic ionisation energy, in eV", "methods_and_checks": ["Single points in PySCF, in a triple-zeta basis with diffuse functions (quadruple zeta for CCSD(T)), on ωB97X-D3(BJ) structures, with a shared spin–orbit shift and, unless the value is vertical, zero-point energy. A member may never have been made. Each ion has the lowest form that any start reached. Other isomers weren't searched for, and may lie lower. The check that follows covers only the members that are marked as within it. On 23 measured adiabatic ionisation energies of transition metals' compounds (small oxides, carbonyls, Cp compounds and three monofluorides), ωB97M-V is off by a mean of 0.22 eV (2.9%), which passes the limit of 5% that was set beforehand, as do its trends."], "members": [{"member": "Hf(vinyl)Cl3 (X = Cl)", "ωB97M-V": 9.44, "PBE0-D3(BJ)": 9.33, "r²SCAN-D4": 9.24, "B2GP-PLYP-D3(BJ)": 9.44, "CCSD(T)": 9.54}, {"member": "Hf(vinyl)(NMe2)3 (X = NMe2, dimethylamido)", "ωB97M-V": 7.15, "PBE0-D3(BJ)": 6.94, "r²SCAN-D4": 6.78, "B2GP-PLYP-D3(BJ)": 7.12}, {"member": "Hf(vinyl)(OMe)3 (X = OMe, methoxo)", "ωB97M-V": 8.21, "PBE0-D3(BJ)": 8.08, "r²SCAN-D4": 7.94, "B2GP-PLYP-D3(BJ)": 8.13}], "agreement": {"margin": 0.05, "all methods": {"on_each_member's_sign": {"agree": 3, "disagree": 0}, "on_each_pair's_order": {"agree": 3, "disagree": 0}}, "PBE0-D3(BJ) against ωB97M-V": {"on_each_member's_sign": {"agree": 3, "disagree": 0}, "on_each_pair's_order": {"agree": 3, "disagree": 0}, "mean_difference": -0.15, "mean_absolute_difference_as_percent_of_the_mean_size": 1.8, "mean_absolute_difference_in_changes_between_members_as_percent_of_their_mean_size": 4.4}, "r²SCAN-D4 against ωB97M-V": {"on_each_member's_sign": {"agree": 3, "disagree": 0}, "on_each_pair's_order": {"agree": 3, "disagree": 0}, "mean_difference": -0.28, "mean_absolute_difference_as_percent_of_the_mean_size": 3.4, "mean_absolute_difference_in_changes_between_members_as_percent_of_their_mean_size": 7.4}, "B2GP-PLYP-D3(BJ) against ωB97M-V": {"on_each_member's_sign": {"agree": 3, "disagree": 0}, "on_each_pair's_order": {"agree": 3, "disagree": 0}, "mean_difference": -0.0367, "mean_absolute_difference_as_percent_of_the_mean_size": 0.4, "mean_absolute_difference_in_changes_between_members_as_percent_of_their_mean_size": 3.5}}}, {"quantity": "the adiabatic electron affinity, in eV", "methods_and_checks": ["Single points in PySCF, in a triple-zeta basis with diffuse functions (quadruple zeta for CCSD(T)), on ωB97X-D3(BJ) structures, with a shared spin–orbit shift and, unless the value is vertical, zero-point energy. A member may never have been made. Each ion has the lowest form that any start reached. Other isomers weren't searched for, and may lie lower. The check that follows covers only the members that are marked as within it. On 36 measured adiabatic electron affinities of transition metals' compounds (mostly oxides and carbonyls, with only two halides), ωB97M-V is off by a mean of 0.20 eV (9.8%), which passes the limit of 12% that was set beforehand, as do its trends."], "members": [{"member": "Hf(vinyl)Cl3 (X = Cl)", "ωB97M-V": 0.93, "PBE0-D3(BJ)": 0.9, "r²SCAN-D4": 0.93, "B2GP-PLYP-D3(BJ)": 0.82, "CCSD(T)": 0.91}, {"member": "Hf(vinyl)(NMe2)3 (X = NMe2, dimethylamido)", "note": "In ωB97M-V the anion lies above the neutral and a free electron, so it's at best metastable.", "ωB97M-V": -0.39, "PBE0-D3(BJ)": -0.25, "r²SCAN-D4": -0.15, "B2GP-PLYP-D3(BJ)": -0.44}, {"member": "Hf(vinyl)(OMe)3 (X = OMe, methoxo)", "note": "In ωB97M-V the anion lies above the neutral and a free electron, so it's at best metastable.", "ωB97M-V": -0.62, "PBE0-D3(BJ)": -0.48, "r²SCAN-D4": -0.4, "B2GP-PLYP-D3(BJ)": -0.6}], "agreement": {"margin": 0.05, "all methods": {"on_each_member's_sign": {"agree": 3, "disagree": 0}, "on_each_pair's_order": {"agree": 3, "disagree": 0}}, "PBE0-D3(BJ) against ωB97M-V": {"on_each_member's_sign": {"agree": 3, "disagree": 0}, "on_each_pair's_order": {"agree": 3, "disagree": 0}, "mean_difference": 0.0833, "mean_absolute_difference_as_percent_of_the_mean_size": 16.0, "mean_absolute_difference_in_changes_between_members_as_percent_of_their_mean_size": 11.0}, "r²SCAN-D4 against ωB97M-V": {"on_each_member's_sign": {"agree": 3, "disagree": 0}, "on_each_pair's_order": {"agree": 3, "disagree": 0}, "mean_difference": 0.153, "mean_absolute_difference_as_percent_of_the_mean_size": 23.7, "mean_absolute_difference_in_changes_between_members_as_percent_of_their_mean_size": 15.5}, "B2GP-PLYP-D3(BJ) against ωB97M-V": {"on_each_member's_sign": {"agree": 3, "disagree": 0}, "on_each_pair's_order": {"agree": 3, "disagree": 0}, "mean_difference": -0.0467, "mean_absolute_difference_as_percent_of_the_mean_size": 9.3, "mean_absolute_difference_in_changes_between_members_as_percent_of_their_mean_size": 8.4}}}, {"quantity": "the peak of the total cross section for ionisation by electrons, in Å²", "methods_and_checks": ["The binary-encounter-Bethe (BEB) model, on PySCF's Hartree–Fock orbitals with its threshold moved to DFT's ionisation energy, or on G₀W₀'s levels from ωB97X-D3(BJ). Both have core potentials beyond Ne. On 1 measured peak cross section of a transition metal's compound, BEB on Hartree–Fock's levels is off by 0.30 Å² (2.0%), but that is too few to judge."], "members": [{"member": "Hf(vinyl)Cl3 (X = Cl)", "BEB on Hartree–Fock's levels": 17.0, "BEB on G₀W₀'s levels": 19.3}, {"member": "Hf(vinyl)(NMe2)3 (X = NMe2, dimethylamido)", "BEB on Hartree–Fock's levels": 32.8, "BEB on G₀W₀'s levels": 37.2}, {"member": "Hf(vinyl)(OMe)3 (X = OMe, methoxo)", "BEB on Hartree–Fock's levels": 21.7, "BEB on G₀W₀'s levels": 24.9}], "agreement": {"BEB on G₀W₀'s levels against BEB on Hartree–Fock's levels": {"on_each_member's_sign": {"agree": 3, "disagree": 0}, "on_each_pair's_order": {"agree": 3, "disagree": 0}, "mean_difference": 3.3, "mean_absolute_difference_as_percent_of_the_mean_size": 13.8, "mean_absolute_difference_in_changes_between_members_as_percent_of_their_mean_size": 13.3}}}, {"quantity": "the mean static electronic polarisability, in Å³", "methods_and_checks": ["ωB97M-V without its VV10 term, in PySCF, with all electrons in x2c-TZVPPall and diffuse functions. The polarisability is the electronic part alone, from the dipole in small static fields. The check that follows covers only the members that are marked as within it. On 16 measured polarisabilities (of hydrides, halides, three metallocenes and OsO4), ωB97M-V is off by a mean of 0.31 Å³ (3.6%), which passes the limit of 6% that was set beforehand, as do its trends."], "members": [{"member": "Hf(vinyl)Cl3 (X = Cl)", "ωB97M-V": 15.8}, {"member": "Hf(vinyl)(NMe2)3 (X = NMe2, dimethylamido)", "ωB97M-V": 25.8}, {"member": "Hf(vinyl)(OMe)3 (X = OMe, methoxo)", "ωB97M-V": 18.0}]}]}